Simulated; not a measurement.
{"formula": "RbPaV2O7", "space_group": "P4/mmm", "property": "effective masses", "method": {"name": "r²SCAN without spin–orbit coupling or phonons, as the bare bands' conductivity masses, averaged over each edge's carriers at 300 K", "program": "The DFT code and BoltzTraP2 26.3.1"}, "notes": ["A carrier's mass is the harmonic mean over directions.", "The distance to the next band is the least at one k-point, among the states within 0.1 eV of the edge.", "The moments are held in their order, which a real crystal may have lost at 300 K. Another order, even of nearly the same energy, can halve or double a heavy mass.", "Values are capped at 50 mₑ. A heavier mass is only rough, and the interpolation's noise can make it far too light.", "In reality an actinide's 5f bands are much changed by spin–orbit coupling and by correlation, which are left out, so the figures for any edge that is made of them are only a rough guide.", "The remaining notes are on the crystal's structure and ground state.", "Few compounds of Pa have been made, so a missing competing phase is likelier than usual.", "r²SCAN can choose the wrong magnetic order, or give one to a crystal that really has none."], "caution": "Some of these results are doubtful; see the notes after them.", "structure": {"cell": {"a": 3.724, "c": 10.595}, "sites": [["Rb", "1a", 0, 0, 0], ["Pa", "1b", 0, 0, 0.5], ["V", "2h", 0.5, 0.5, 0.2981], ["O", "1d", 0.5, 0.5, 0.5], ["O", "2h", 0.5, 0.5, 0.1433], ["O", "4i", 0, 0.5, 0.3513]], "relaxed_in": "r²SCAN", "starting_structure": "a calculated one from the Alexandria database"}, "values": {"electron_mass_mₑ": 6.5, "electron_masses_by_direction_mₑ": {"in the ab plane": 4.3, "along c": "over 50"}, "electron_density_of_states_mass_mₑ": 8.3, "effective_density_of_conduction_states_at_300_K_per_cm3": 6e+20, "distance_to_the_next_conduction_band_of_its_spin_eV": 0.0, "hole_mass_mₑ": 7.9, "hole_masses_by_direction_mₑ": {"in the ab plane": 5.2, "along c": "over 50"}, "hole_density_of_states_mass_mₑ": 18, "effective_density_of_valence_states_at_300_K_per_cm3": 1.9e+21, "distance_to_the_next_valence_band_of_its_spin_eV": 0.11}, "ground_state": {"method": "r²SCAN", "program": "dft", "energy_above_hull_meV_per_atom": 86, "magnetic_order": "antiferromagnetic"}, "notes_on_the_results": {"notes": ["Electrons: 4.32 mₑ in the ab plane and 2700 along c, with a harmonic mean of 6.47. Their density-of-states mass, with all bands and valleys, is 8.27 mₑ. At the edge's own wavevector, the next band of its spin lies 0.09 eV higher. Among the states within 0.1 eV of the edge, that vertical distance falls to zero.", "Holes: 5.25 mₑ in the ab plane and over 100000 along c, with a harmonic mean of 7.87. Their density-of-states mass, with all bands and valleys, is 18.0 mₑ. At the edge's own wavevector, the next band of its spin lies 0.22 eV lower. Among the states within 0.1 eV of the edge, that vertical distance falls to about 0.11 eV.", "The gap of these bands, 0.40 eV, is well under HSE06's, 2.13, but HSE06 can overstate the gaps of such compounds, so either may be the nearer.", "The real crystal may be a metal, without these band edges.", "The magnetic cell is twice as large as the crystal's primitive cell. That folds the bands, so the next band can be the same one, brought from another wavevector.", "The remaining notes are on the crystal's structure and ground state.", "Without a U, the gap in r²SCAN of a compound with moments on an open d shell can be several times too narrow."], "on_the_method": {"known_error": "We have no test on magnets or on bands as narrow as its electrons' and holes', whose masses depend strongly on the functional, and whose real carriers often hop as small polarons."}}, "run_times": {"this_property": ["r²SCAN single point with band energies, 5 runs (22 atoms, 147 k-points, spin-polarised): from 26 s (bands at 30 k-points) to 1.9 min (bands at 320 k-points) on 16 vCPUs (Intel Xeon), summing to 5.4 min.", "BoltzTraP2, band interpolation and Boltzmann transport (22 atoms, 16 bands, 180 irreducible k-points): 7 s on 4 vCPUs (AMD EPYC).", "Together these used 87 vCPU-minutes."]}}